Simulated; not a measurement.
{"formula": "AuPClF3", "space_group": "Pnma", "property": "Mössbauer parameters", "of": {"nucleus": "197Au"}, "method": {"name": "r²SCAN+rVV10", "program": "dft", "known_error": "Those of linear gold(I) were 11 to 38% too small, and those of square-planar gold(III) up to 1.9 mm/s off, most of all where the measured one is near zero."}, "notes": ["Spin–orbit coupling is left out, which can move the gradients at and beside Au. In our tests it moved some heavy elements' by next to nothing, and Bi's in Bi₂Se₃ by over half.", "The line was fitted to shifts from −1.47 to +2.45 mm/s, so one outside that range may be further off.", "The remaining notes are on the crystal's structure and ground state.", "In a crystal of molecules, the gap in r²SCAN+rVV10 was typically 35 to 45% narrower than by G₀W₀ in our tests.", "With spin–orbit coupling a gap in r²SCAN+rVV10 is usually too narrow, so it needn't be nearer the real one than the gap without."], "structure": {"cell": {"a": 17.828, "b": 5.348, "c": 4.513}, "sites": [["Au", "4c", 0.0314, 0.25, 0.1442], ["P", "4c", 0.1475, 0.25, -0.0056], ["Cl", "4c", 0.4172, 0.25, 0.1179], ["F", "4c", 0.1703, 0.25, 0.6653], ["F", "8d", 0.1959, 0.0299, 0.105]], "relaxed_in": "r²SCAN+rVV10", "starting_structure": "a measured one from the Crystallography Open Database"}, "values": {"sites": {"Au": {"isomer_shift_mm_per_s": null, "quadrupole_splitting_mm_per_s": -5.71, "Vzz_1e21_V_per_m2": -53.8, "asymmetry": 0.1, "Vzz_axis": "along its bonds to Cl and P"}}}, "ground_state": {"method": "r²SCAN+rVV10", "program": "dft", "energy_above_hull_meV_per_atom": 0, "magnetic_order": "none"}, "notes_on_the_results": {"notes": ["The parameters are for atoms at rest. Velocities are for the γ ray of 77.3 keV. The splitting has the sign of eQVzz, for the ground level's tabulated quadrupole moment Q of +547 mb (Stone, IAEA, INDC(NDS)-0833, 2021).", "At Au the isomer shift comes out as +2.85 mm/s.", "By Löwdin's projections in the DFT code, Au's d orbitals hold 9.61 electrons, and dxy + dx²−y² − (dxz + dyz)/2 − dz² is +0.28, with z along the axis of Vzz. These counts move charge from anions to cations, so they compare only between sites with like neighbours, and to about 0.03 electron. A positive imbalance makes Vzz more positive, but uneven p orbitals, which aren't counted, often outweigh it.", "The isomer shift is against a source in Pt, from the density at the nucleus by a straight line that is fitted to the measured shifts of 12 sites. It misses those by nearly a fifth of their range, so the shift isn't given as a value.", "The remaining notes are on the crystal's structure and ground state.", "Its volume ends 7% smaller than in the measured structure from which it began. The calculation leaves out thermal and zero-point expansion."]}, "run_times": {"this_property": ["r²SCAN+rVV10 single point with electric field gradients (24 atoms, 96 k-points): 58 s on 4 vCPUs (Intel Xeon).", "r²SCAN+rVV10 single point (24 atoms, 96 k-points): 21 s on 16 vCPUs (AMD EPYC).", "Together these used 9.5 vCPU-minutes."]}}